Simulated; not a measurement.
{"formula": "Sr2InOsO6", "space_group": "P2_1/c", "property": "infrared spectrum", "method": {"name": "r²SCAN, from the harmonic vibrations at Γ and the Born charges, with those charges from Berry phases, and with the electronic permittivity in HSE06", "program": "dft", "known_error": "In our tests of r²SCAN on 200 measured infrared and Raman lines of 41 crystals, half of the frequencies were within 1.6% and nine in ten within 7%, soft ones worst, but no intensity was compared with a measurement; none of those tests was on a magnet."}, "notes": ["In our tests HSE06's electronic permittivity was 5% below the measured one in MnO, and 7 to 25% below PBEsol+U's in four oxides.", "By symmetry, the optical modes are 12Ag + 12Bg, seen in Raman spectra alone; and 17Au + 16Bu, seen in infrared spectra alone.", "Only a few kinds of bond are examined in naming a mode's motion, so it may also stretch others.", "The magnetic order has less symmetry than the atoms, and the modes are averaged over its domains, so any splitting that it causes is left out.", "The lines are at their harmonic, transverse frequencies. Stability away from Γ wasn't calculated. Intensities are areas, averaged over directions and for a mole of the formula as it's written. A relative one has the largest as 100, and is null where symmetry forbids the line. Brackets give the direction of the field that is absorbed. Only the main shares of the kinetic energy are given.", "The values leave out spin–orbit coupling.", "The remaining notes are on the crystal's structure and ground state.", "With spin–orbit coupling a gap in r²SCAN is usually too narrow, so it needn't be nearer the real one than the gap without.", "The magnetic orders were compared without spin–orbit coupling, which is strong on Os, and can change which is lowest.", "r²SCAN can choose the wrong magnetic order, or give one to a crystal that really has none."], "caution": "Some of these results are doubtful; see the notes after them.", "values": {"infrared_active_lines": 33, "strongest_line_cm-1": 574, "its_intensity_km_per_mol": 1755, "total_intensity_km_per_mol": 9911, "highest_polar_longitudinal_frequency_cm-1": 739, "lines": [{"frequency_cm-1": 89, "symmetry": "Au (∥ b)", "relative_intensity": 0, "raman_active": false, "kinetic_energy": "Sr 49%, Os 27%"}, {"frequency_cm-1": 97, "symmetry": "Ag", "relative_intensity": null, "raman_active": true, "kinetic_energy": "Sr 81%, O 19%"}, {"frequency_cm-1": 106, "symmetry": "Bu (⊥ b)", "relative_intensity": 0, "raman_active": false, "kinetic_energy": "In 41%, Os 33%"}, {"frequency_cm-1": 108, "symmetry": "Bu (⊥ b)", "relative_intensity": 1, "raman_active": false, "kinetic_energy": "Sr 64%, Os 27%"}, {"frequency_cm-1": 112, "symmetry": "Bg", "relative_intensity": null, "raman_active": true, "kinetic_energy": "Sr 91%"}, {"frequency_cm-1": 112, "symmetry": "Au (∥ b)", "relative_intensity": 2, "raman_active": false, "kinetic_energy": "Sr 70%"}, {"frequency_cm-1": 119, "symmetry": "Ag", "relative_intensity": null, "raman_active": true, "kinetic_energy": "O 51%, Sr 49%"}, {"frequency_cm-1": 120, "symmetry": "Au (∥ b)", "relative_intensity": 0, "raman_active": false, "kinetic_energy": "Sr 48%, Os 24%, In 23%"}, {"frequency_cm-1": 130, "symmetry": "Au (∥ b)", "relative_intensity": 1, "raman_active": false, "kinetic_energy": "Os 51%, In 34%"}, {"frequency_cm-1": 138, "symmetry": "Ag", "relative_intensity": null, "raman_active": true, "kinetic_energy": "Sr 95%"}, {"frequency_cm-1": 139, "symmetry": "Bu (⊥ b)", "relative_intensity": 9, "raman_active": false, "kinetic_energy": "Sr 66%, Os 17%"}, {"frequency_cm-1": 139, "symmetry": "Bg", "relative_intensity": null, "raman_active": true, "kinetic_energy": "O 58%, Sr 42%"}, {"frequency_cm-1": 141, "symmetry": "Bg", "relative_intensity": null, "raman_active": true, "kinetic_energy": "O 77%, Sr 23%"}, {"frequency_cm-1": 145, "symmetry": "Au (∥ b)", "relative_intensity": 6, "raman_active": false, "kinetic_energy": "Sr 62%, Os 20%"}, {"frequency_cm-1": 149, "symmetry": "Bu (⊥ b)", "relative_intensity": 5, "raman_active": false, "kinetic_energy": "Sr 64%, Os 18%"}, {"frequency_cm-1": 152, "symmetry": "Bg", "relative_intensity": null, "raman_active": true, "kinetic_energy": "Sr 55%, O 45%"}, {"frequency_cm-1": 162, "symmetry": "Bg", "relative_intensity": null, "raman_active": true, "kinetic_energy": "Sr 74%, O 26%"}, {"frequency_cm-1": 175, "symmetry": "Ag", "relative_intensity": null, "raman_active": true, "kinetic_energy": "Sr 64%, O 36%"}, {"frequency_cm-1": 190, "symmetry": "Au (∥ b)", "relative_intensity": 8, "raman_active": false, "kinetic_energy": "In 55%, Os 22%, O 21%"}, {"frequency_cm-1": 209, "symmetry": "Bu (⊥ b)", "relative_intensity": 22, "raman_active": false, "kinetic_energy": "In 63%, O 20%, Os 15%"}, {"frequency_cm-1": 210, "symmetry": "Bu (⊥ b)", "relative_intensity": 24, "raman_active": false, "kinetic_energy": "In 66%, O 22%"}, {"frequency_cm-1": 211, "symmetry": "Au (∥ b)", "relative_intensity": 18, "raman_active": false, "kinetic_energy": "In 63%, O 20%, Os 16%"}, {"frequency_cm-1": 213, "symmetry": "Ag", "relative_intensity": null, "raman_active": true, "kinetic_energy": "O 96%"}, {"frequency_cm-1": 214, "symmetry": "Bu (⊥ b)", "relative_intensity": 5, "raman_active": false, "kinetic_energy": "In 43%, O 22%, Sr 19%"}, {"frequency_cm-1": 224, "symmetry": "Au (∥ b)", "relative_intensity": 0, "raman_active": false, "kinetic_energy": "In 40%, O 33%, Sr 19%"}, {"frequency_cm-1": 252, "symmetry": "Ag", "relative_intensity": null, "raman_active": true, "kinetic_energy": "O 95%"}, {"frequency_cm-1": 254, "symmetry": "Au (∥ b)", "relative_intensity": 0, "raman_active": false, "kinetic_energy": "O 85%"}, {"frequency_cm-1": 262, "symmetry": "Au (∥ b)", "relative_intensity": 0, "raman_active": false, "kinetic_energy": "O 77%"}, {"frequency_cm-1": 270, "symmetry": "Bu (⊥ b)", "relative_intensity": 7, "raman_active": false, "kinetic_energy": "O 79%, Os 18%"}, {"frequency_cm-1": 272, "symmetry": "Bu (⊥ b)", "relative_intensity": 6, "raman_active": false, "kinetic_energy": "O 81%, Os 15%"}, {"frequency_cm-1": 279, "symmetry": "Bg", "relative_intensity": null, "raman_active": true, "kinetic_energy": "O 90%"}, {"frequency_cm-1": 301, "symmetry": "Ag", "relative_intensity": null, "raman_active": true, "kinetic_energy": "O 99%"}, {"frequency_cm-1": 303, "symmetry": "Au (∥ b)", "relative_intensity": 45, "raman_active": false, "kinetic_energy": "O 68%, Os 29%"}, {"frequency_cm-1": 317, "symmetry": "Bu (⊥ b)", "relative_intensity": 18, "raman_active": false, "kinetic_energy": "O 66%, Os 21%"}, {"frequency_cm-1": 330, "symmetry": "Au (∥ b)", "relative_intensity": 0, "raman_active": false, "kinetic_energy": "O 88%"}, {"frequency_cm-1": 342, "symmetry": "Bg", "relative_intensity": null, "raman_active": true, "kinetic_energy": "O 98%"}, {"frequency_cm-1": 344, "symmetry": "Bu (⊥ b)", "relative_intensity": 38, "raman_active": false, "kinetic_energy": "O 82%"}, {"frequency_cm-1": 352, "symmetry": "Bu (⊥ b)", "relative_intensity": 46, "raman_active": false, "kinetic_energy": "O 80%, Os 15%"}, {"frequency_cm-1": 357, "symmetry": "Bu (⊥ b)", "relative_intensity": 6, "raman_active": false, "kinetic_energy": "O 94%"}, {"frequency_cm-1": 366, "symmetry": "Bg", "relative_intensity": null, "raman_active": true, "kinetic_energy": "O 99%"}, {"frequency_cm-1": 378, "symmetry": "Au (∥ b)", "relative_intensity": 0, "raman_active": false, "kinetic_energy": "O 85%"}, {"frequency_cm-1": 386, "symmetry": "Ag", "relative_intensity": null, "raman_active": true, "kinetic_energy": "O 100%"}, {"frequency_cm-1": 393, "symmetry": "Ag", "relative_intensity": null, "raman_active": true, "kinetic_energy": "O 100%"}, {"frequency_cm-1": 419, "symmetry": "Au (∥ b)", "relative_intensity": 4, "raman_active": false, "kinetic_energy": "O 87%"}, {"frequency_cm-1": 419, "symmetry": "Bg", "relative_intensity": null, "raman_active": true, "kinetic_energy": "O 100%"}, {"frequency_cm-1": 571, "symmetry": "Bu (⊥ b)", "relative_intensity": 1, "raman_active": false, "kinetic_energy": "O 95%", "motion": "stretches Os–O"}, {"frequency_cm-1": 574, "symmetry": "Au (∥ b)", "relative_intensity": 100, "raman_active": false, "kinetic_energy": "O 95%", "motion": "stretches Os–O"}, {"frequency_cm-1": 580, "symmetry": "Ag", "relative_intensity": null, "raman_active": true, "kinetic_energy": "O 100%", "motion": "stretches Os–O"}, {"frequency_cm-1": 580, "symmetry": "Bg", "relative_intensity": null, "raman_active": true, "kinetic_energy": "O 100%", "motion": "stretches Os–O"}, {"frequency_cm-1": 585, "symmetry": "Au (∥ b)", "relative_intensity": 2, "raman_active": false, "kinetic_energy": "O 95%", "motion": "stretches Os–O"}, {"frequency_cm-1": 585, "symmetry": "Ag", "relative_intensity": null, "raman_active": true, "kinetic_energy": "O 100%", "motion": "stretches Os–O"}, {"frequency_cm-1": 586, "symmetry": "Bu (⊥ b)", "relative_intensity": 99, "raman_active": false, "kinetic_energy": "O 95%", "motion": "stretches Os–O"}, {"frequency_cm-1": 591, "symmetry": "Bu (⊥ b)", "relative_intensity": 89, "raman_active": false, "kinetic_energy": "O 96%", "motion": "stretches Os–O"}, {"frequency_cm-1": 593, "symmetry": "Au (∥ b)", "relative_intensity": 0, "raman_active": false, "kinetic_energy": "O 94%", "motion": "stretches Os–O"}, {"frequency_cm-1": 715, "symmetry": "Bg", "relative_intensity": null, "raman_active": true, "kinetic_energy": "O 99%", "motion": "stretches Os–O"}, {"frequency_cm-1": 752, "symmetry": "Bg", "relative_intensity": null, "raman_active": true, "kinetic_energy": "O 100%", "motion": "stretches Os–O"}, {"frequency_cm-1": 777, "symmetry": "Ag", "relative_intensity": null, "raman_active": true, "kinetic_energy": "O 100%", "motion": "stretches Os–O"}]}, "structure": {"cell": {"a": 5.701, "b": 5.718, "c": 9.858, "beta": 125.16}, "sites": [["Sr", "4e", 0.2566, 0.0318, 0.7502], ["In", "2a", 0, 0, 0], ["Os", "2d", 0.5, 0, 0.5], ["O", "4e", 0.1914, 0.0145, 0.2614], ["O", "4e", 0.263, 0.7049, 0.0361], ["O", "4e", 0.3348, 0.226, 0.0376]], "relaxed_in": "r²SCAN", "starting_structure": "a calculated one from the Materials Project"}, "ground_state": {"method": "r²SCAN", "program": "dft", "energy_above_hull_meV_per_atom": 0, "magnetic_order": "antiferromagnetic"}, "notes_on_the_results": {"notes": ["The second strongest line, at 586 cm⁻¹, is 99% as strong as the strongest, so a small error could make them change places.", "The Born charges, as means over directions and each element's atoms, are 2.51 for Sr, 4.37 for In, 5.64 for Os and −2.51 for O. A line's dipole needn't follow from the mean Born charges, since their principal values run from −4.24 to −1.56 for O.", "The remaining notes are on the crystal's structure and ground state.", "Learned potentials relaxed some other structures of this formula and put them higher, and DFT didn't calculate them, so one may still be lower.", "The ground state's band edges weren't searched for again with spin–orbit coupling, so its gap with that may be too wide.", "Without a U, the gap in r²SCAN of a compound with moments on an open d shell can be several times too narrow."]}, "run_times": {"this_property": ["r²SCAN finite-difference Γ-point phonons with their ground state (40 atoms, 48 k-points, spin-polarised): 76 min on 16 vCPUs (AMD EPYC).", "r²SCAN single point with Berry-phase polarisation, 61 runs (40 atoms, 5×5×5 k-mesh, spin-polarised): 65 s to 2.9 min each on 16 vCPUs (AMD EPYC), summing to 2.2 h.", "HSE06 single point (40 atoms, 16 k-points, spin-polarised): 1.8 min on 16 vCPUs (AMD EPYC).", "HSE06 DFPT permittivity and Born charges with their ground state (40 atoms, 16 k-points, further k-points of its own for the field's response, spin-polarised): 19 min on 32 vCPUs (AMD EPYC).", "Together these used 67 vCPU-hours."]}}